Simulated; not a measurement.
{"formula": "YZr4N6", "space_group": "Cmcm", "property": "Bader charges", "method": {"name": "r²SCAN, with Bader's analysis of the density", "program": "our DFT code", "known_error": "In our tests on over 100 crystals, our DFT code's and VASP's mean charges of an element differed by 0.01 e in the median, and by about 0.3 e at most, in perchlorates, where our DFT code's match a calculation with all the electrons."}, "notes": ["Sites are numbered by element in the order of the structure's list, and are given only where an element's atoms differ by 0.05 e or more.", "A Bader charge is not an oxidation state: in a salt it's usually smaller, and in an alloy it also counts how the atoms share the space.", "Our own script averages the atoms' charges, and gives any maximum of the density on a bond between two like atoms of a non-metal or metalloid to those atoms.", "Electrons between the atoms, as in an electride, count as an atom's unless the density has a maximum there."], "structure": {"cell": {"a": 3.203, "b": 10.714, "c": 16.362}, "sites": [["Y", "4c", 0, 0.1492, 0.25], ["Zr", "8f", 0, 0.1066, 0.6382], ["Zr", "8f", 0, 0.3694, 0.5483], ["N", "4a", 0, 0, 0], ["N", "4c", 0, 0.8064, 0.25], ["N", "8f", 0, 0.2714, 0.082], ["N", "8f", 0, 0.4652, 0.6596]], "relaxed_in": "r²SCAN", "starting_structure": "a calculated one from the Alexandria database"}, "values": {"mean_charges_e": {"Y": 2.03, "Zr": 2.24, "N": -1.83}, "charges_of_unlike_sites_e": {"N1": -1.88, "N2": -1.76, "N3": -1.87, "N4": -1.81}, "mean_basin_volumes_Å3": {"Y": 12.8, "Zr": 11.0, "N": 13.9}}, "ground_state": {"method": "r²SCAN", "program": "our DFT code", "energy_above_hull_meV_per_atom": 0, "magnetic_order": "none"}, "run_times": {"this_property": ["Our DFT code, r²SCAN single point with Bader charges (22 atoms, 300 k-points): 21 s on 16 vCPUs (AMD EPYC)."]}}